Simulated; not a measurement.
{"material": "amorphous SiO₂/largely crystalline HfO₂ with an oxide layer of 50% W and 50% Zr, at 10.9×10¹⁴ cations/cm²", "family": "thinner and thicker dipole layers between amorphous silica and largely crystalline hafnia", "design": {"dopant": "Zr", "codopant": "W", "share": 50, "cations": 12}, "added_cations_1e14_per_cm2": {"W": 5.44, "Zr": 5.44}, "method": "Learned potentials made this structure. NEP89 quenched the two films, and PET-MAD relaxed them, and then, with every mass set to 25 u, melted the middle of the stack at 5000 K, held it at 3200 K for 4.5 ps, cooled it to 1400 K in 9 ps and then to 100 K, and relaxed it. r²SCAN at 500 eV (PAW, Γ point, dipole correction) then relaxed it for up to 12 steps, towards 0.12 eV/Å. Atoms tagged 0 stayed where the potentials put them, and those tagged 2 moved as one body. The undoped stacks' and crystalline oxides' values were calculated beforehand in the DFT code, with the same PAW files. A threshold shift is the vacuum step of a blank, which is the same stack with a layer of HfO₂, less this stack's. The blank's layer has as many cations as this one. What HSE06 adds to the blank is taken from a blank with eight. No cell was tested for whether bonds still join the silica to the hafnia.", "check_against_measurements": "At this dose the method failed its check. With La, Al and Y, mean shifts from the blank were 0.37 V off, where predicting no shift gives 0.29, though the three came out in the measured order. From the stack with no layer, which wasn't the check's zero, they were 0.20 V off. The measured values were interpolated or scaled from other doses, and the other elements and quantities are unchecked at this one. No measured shift was compared for W. No measured shift was compared for Zr.", "limits": "There is no silicon channel, gate metal or fixed charge, and the layer was put at the interface by hand. The potentials have no explicit long-range electrostatics. PET-MAD's energies favour large dipoles more than r²SCAN's do, so it probably exaggerates differences between layers. The slab's free faces can set its gap. The melt's height is fixed by an assumed volume for each oxide, which the added thickness mostly repeats.", "note": "This is one small glass. Its step scatters from glass to glass by 0.6 to 1.2 V, depending on the layer, so only the mean of many is a prediction. A state's shares are as the DFT code divides it among the atoms, and another division would give other shares.", "zero_of_the_shifts": "The blank only adds HfO₂ to HfO₂, which should shift nothing, yet its vacuum step lies 0.41 ± 0.05 V from that of the stack with no layer, for an unknown cause. So the zero of these shifts is unsure by about that much, and those from the blank were mostly more negative than the measured ones. This layer's mean shift is negative from the blank and positive from the stack with no layer, so the calculation doesn't show which way it moves a threshold.", "threshold_shift_of_all_cells_V": {"mean": -0.16, "standard_error": 0.068, "cells": 128, "mean_from_the_stack_with_no_layer": 0.25}, "r2SCAN": {"vacuum_step_hafnia_less_silica_eV": -2.224, "slab_gap_eV": 2.816, "highest_filled_state_shares": {"O": 0.95, "Si": 0.0, "Hf": 0.03, "Zr": 0.02, "W": 0.01}, "lowest_empty_state_shares": {"O": 0.37, "Si": 0.0, "Hf": 0.05, "Zr": 0.01, "W": 0.57}, "threshold_shift_V": 0.247, "largest_force_left_eV_per_angstrom": 0.071, "dopants": {"W": {"effective_coordination_number": 4.63, "oxygen_bond_angstrom": 1.836, "share_of_its_oxygens_on_Si": 0.14, "share_of_its_oxygens_on_Hf": 0.36}, "Zr": {"effective_coordination_number": 5.19, "oxygen_bond_angstrom": 2.074, "share_of_its_oxygens_on_Si": 0.19, "share_of_its_oxygens_on_Hf": 0.48}}, "Si_O_Si_bridges": 43, "oxygens_on_one_Si": 10, "O_O_bonds": 0}, "structure_from_the_learned_potentials": {"cell_angstrom": [10.5, 10.5, 32.0], "elements": "O O Si O Si O O O O O Si Si O O O O O O O Si O O Si O O O O O Si O O O O Si O Si O Si O O Si O O O Si O O O Si O Si Si Si Si Si O O O O O O O O O Si Si Si Si O Si O Si Hf O O O Hf Hf O O O O O O Hf Hf O O O O O O O O O O O O O O O Hf Hf O O Hf Hf O O Hf Hf O O O Hf O O Hf Hf Hf O Hf O O O O O Hf O O Hf Hf O Hf O O O O Hf Hf O O Hf Hf O O O O O O Zr W O O O O W W O O O W Zr O O O O W O O O O Zr Zr W O O Zr O O O O O Zr O O", "tags": "000100110111100000111011001101010000010101100100101111111100111110000000112212212121222121111221222222112111122221221122112121122211211112121112111111111111111111111111111111111111111111", "positions_angstrom": [[3.497, 2.172, 6.351], [4.709, 10.22, 8.678], [0.591, 2.062, 8.712], [7.388, 2.538, 9.383], [2.102, 1.363, 6.361], [1.678, 7.81, 5.253], [0.852, 2.12, 10.308], [0.705, 4.513, 11.428], [9.574, 1.588, 8.369], [8.637, 0.574, 10.656], [6.057, 3.403, 9.244], [10.39, 5.851, 11.891], [6.363, 6.92, 10.776], [1.025, 2.388, 5.695], [9.637, 4.157, 6.444], [4.038, 8.484, 5.905], [7.383, 0.137, 8.32], [5.687, 0.768, 6.511], [4.061, 8.626, 10.681], [5.528, 5.578, 11.206], [9.626, 6.412, 10.596], [10.448, 8.305, 8.986], [4.728, 10.022, 10.285], [8.031, 8.803, 12.059], [1.365, 6.654, 7.633], [8.922, 6.267, 8.064], [8.017, 8.219, 9.475], [2.116, 7.446, 9.892], [2.509, 8.99, 6.011], [0.798, 8.567, 14.832], [2.26, 10.498, 5.486], [4.072, 0.717, 11.113], [4.19, 7.248, 8.281], [8.236, 1.189, 9.188], [9.948, 6.637, 5.718], [6.011, 10.142, 7.652], [7.526, 5.428, 6.024], [3.708, 7.292, 9.87], [5.747, 3.474, 6.425], [6.778, 1.154, 15.411], [4.978, 2.168, 6.965], [0.903, 6.779, 12.731], [8.099, 3.891, 11.769], [4.911, 2.234, 8.608], [9.001, 5.64, 6.572], [6.036, 5.436, 12.718], [5.216, 6.1, 6.385], [1.629, 1.094, 7.909], [1.153, 2.982, 11.655], [0.963, 3.523, 8.072], [7.128, 8.345, 10.795], [9.273, 7.255, 9.269], [6.253, 1.532, 13.944], [3.458, 1.291, 12.51], [10.373, 3.178, 14.348], [4.035, 5.993, 10.75], [2.641, 1.676, 17.573], [2.705, 2.698, 12.104], [6.573, 4.87, 8.478], [2.074, 9.091, 7.563], [7.12, 0.76, 12.817], [6.255, 9.704, 10.661], [9.619, 10.448, 13.12], [5.588, 4.048, 10.63], [8.341, 10.432, 12.142], [6.244, 4.941, 6.871], [4.938, 7.596, 6.913], [1.471, 7.997, 8.559], [6.199, 8.6, 7.185], [1.042, 6.544, 6.034], [1.518, 5.007, 5.75], [0.704, 3.779, 6.47], [9.967, 8.898, 22.7], [8.33, 5.012, 19.748], [6.384, 6.5, 24.932], [9.884, 3.977, 24.742], [6.278, 3.741, 22.516], [8.134, 5.384, 25.224], [8.13, 9.264, 26.678], [8.098, 10.27, 23.045], [6.384, 3.975, 24.74], [1.059, 5.916, 19.489], [2.884, 6.499, 24.934], [9.853, 10.132, 21.094], [4.633, 5.385, 25.224], [1.132, 0.137, 25.21], [8.137, 6.825, 26.744], [8.026, 4.996, 22.856], [9.883, 1.256, 24.924], [4.605, 2.48, 22.776], [5.754, 4.645, 20.715], [10.208, 5.162, 21.566], [4.641, 5.076, 23.062], [4.631, 9.264, 26.682], [4.634, 6.824, 26.747], [1.543, 5.314, 23.116], [6.381, 9.228, 24.728], [4.632, 4.011, 26.693], [9.884, 6.502, 24.922], [4.632, 1.569, 26.739], [9.884, 9.231, 24.726], [6.384, 7.974, 26.315], [4.624, 6.404, 21.053], [4.624, 10.284, 23.112], [2.884, 9.225, 24.728], [9.612, 9.548, 19.082], [9.638, 3.542, 22.668], [2.805, 0.06, 21.282], [6.228, 9.895, 21.118], [1.133, 5.385, 25.223], [9.884, 7.972, 26.309], [1.134, 4.011, 26.695], [1.133, 1.568, 26.741], [6.928, 4.842, 17.373], [2.884, 7.974, 26.315], [2.883, 1.252, 24.923], [9.636, 2.146, 21.175], [7.424, 0.945, 17.278], [9.884, 2.718, 26.322], [6.383, 2.717, 26.32], [5.583, 2.453, 17.941], [0.955, 1.101, 21.218], [8.132, 4.011, 26.696], [2.792, 5.084, 21.051], [2.882, 3.975, 24.739], [10.324, 7.565, 21.027], [3.654, 2.491, 20.447], [4.632, 0.136, 25.208], [1.129, 6.824, 26.744], [6.383, 1.252, 24.926], [8.026, 0.933, 21.365], [4.712, 0.912, 21.398], [8.133, 1.569, 26.743], [2.893, 9.016, 22.629], [1.028, 10.381, 23.045], [4.903, 7.462, 19.418], [6.987, 7.635, 17.187], [1.132, 9.263, 26.681], [2.98, 3.754, 22.618], [8.133, 0.138, 25.209], [6.545, 7.078, 21.383], [6.455, 2.171, 20.837], [6.454, 8.656, 22.714], [2.883, 2.718, 26.318], [9.427, 6.369, 16.2], [0.814, 4.444, 14.617], [0.627, 3.642, 17.509], [8.346, 7.755, 22.847], [3.307, 4.081, 18.438], [8.817, 3.582, 14.517], [0.708, 0.065, 14.226], [1.657, 8.491, 16.671], [2.653, 7.553, 21.063], [1.227, 2.668, 22.603], [9.25, 5.708, 13.126], [8.289, 2.534, 18.197], [3.982, 2.037, 18.674], [1.268, 6.36, 21.556], [1.24, 3.007, 20.012], [4.557, 7.804, 22.648], [0.627, 0.575, 19.197], [1.577, 4.29, 18.88], [8.485, 6.455, 21.068], [7.116, 5.956, 14.799], [7.938, 0.185, 19.408], [9.317, 0.108, 17.259], [1.195, 7.751, 22.996], [7.599, 4.484, 13.28], [6.168, 10.005, 17.612], [0.144, 1.881, 15.309], [0.552, 8.446, 18.097], [2.314, 0.335, 13.149], [7.032, 3.74, 19.1], [0.485, 1.449, 17.362], [7.651, 6.194, 16.453], [4.478, 0.434, 19.304], [3.271, 8.796, 17.122], [0.412, 6.415, 14.649], [1.743, 6.709, 16.191], [8.255, 8.044, 19.545], [7.906, 2.477, 22.894], [0.232, 2.461, 12.907], [1.306, 10.42, 16.276], [6.338, 8.782, 19.086], [6.445, 3.142, 13.807], [4.662, 1.364, 13.599]]}, "structure_after_r2SCAN": {"cell_angstrom": [10.5, 10.5, 32.0], "elements": "O O Si O Si O O O O O Si Si O O O O O O O Si O O Si O O O O O Si O O O O Si O Si O Si O O Si O O O Si O O O Si O Si Si Si Si Si O O O O O O O O O Si Si Si Si O Si O Si Hf O O O Hf Hf O O O O O O Hf Hf O O O O O O O O O O O O O O O Hf Hf O O Hf Hf O O Hf Hf O O O Hf O O Hf Hf Hf O Hf O O O O O Hf O O Hf Hf O Hf O O O O Hf Hf O O Hf Hf O O O O O O Zr W O O O O W W O O O W Zr O O O O W O O O O Zr Zr W O O Zr O O O O O Zr O O", "tags": "000100110111100000111011001101010000010101100100101111111100111110000000112212212121222121111221222222112111122221221122112121122211211112121112111111111111111111111111111111111111111111", "positions_angstrom": [[3.497, 2.172, 6.351], [4.709, 10.22, 8.678], [0.591, 2.062, 8.712], [7.386, 2.535, 9.393], [2.102, 1.363, 6.361], [1.678, 7.81, 5.253], [0.894, 2.08, 10.305], [0.747, 4.462, 11.401], [9.574, 1.588, 8.369], [8.659, 0.568, 10.649], [6.057, 3.399, 9.234], [10.438, 5.8, 11.853], [6.395, 6.917, 10.818], [1.025, 2.388, 5.695], [9.637, 4.157, 6.444], [4.038, 8.484, 5.905], [7.383, 0.137, 8.32], [5.687, 0.768, 6.511], [4.056, 8.625, 10.678], [5.565, 5.57, 11.217], [9.658, 6.384, 10.585], [10.448, 8.305, 8.986], [4.742, 10.009, 10.282], [8.055, 8.811, 12.071], [1.365, 6.654, 7.633], [8.922, 6.267, 8.064], [8.029, 8.207, 9.49], [2.12, 7.428, 9.887], [2.509, 8.99, 6.011], [0.887, 8.495, 14.816], [2.26, 10.498, 5.486], [4.123, 0.717, 11.121], [4.19, 7.248, 8.281], [8.236, 1.189, 9.188], [9.948, 6.637, 5.718], [6.011, 10.142, 7.652], [7.526, 5.428, 6.024], [3.712, 7.283, 9.871], [5.747, 3.474, 6.425], [6.859, 1.049, 15.44], [4.978, 2.168, 6.965], [0.974, 6.714, 12.689], [8.142, 3.721, 11.822], [4.911, 2.234, 8.608], [9.001, 5.64, 6.572], [6.136, 5.372, 12.708], [5.216, 6.1, 6.385], [1.629, 1.094, 7.909], [1.203, 2.936, 11.648], [0.963, 3.523, 8.072], [7.15, 8.344, 10.811], [9.284, 7.247, 9.269], [6.329, 1.502, 13.989], [3.532, 1.28, 12.524], [10.455, 3.104, 14.353], [4.069, 6.005, 10.782], [2.802, 1.588, 17.629], [2.751, 2.674, 12.127], [6.573, 4.87, 8.478], [2.074, 9.091, 7.563], [7.212, 0.778, 12.847], [6.265, 9.69, 10.667], [9.708, 10.417, 13.084], [5.6, 4.046, 10.625], [8.399, 10.432, 12.136], [6.244, 4.941, 6.871], [4.938, 7.596, 6.913], [1.471, 7.997, 8.559], [6.199, 8.6, 7.185], [1.042, 6.544, 6.034], [1.518, 5.007, 5.75], [0.704, 3.779, 6.47], [10.182, 8.743, 22.718], [8.534, 4.747, 19.925], [6.611, 6.291, 24.961], [10.111, 3.768, 24.771], [6.502, 3.583, 22.543], [8.361, 5.176, 25.253], [8.357, 9.055, 26.707], [8.325, 10.098, 23.058], [6.611, 3.767, 24.77], [1.221, 5.786, 19.532], [3.111, 6.291, 24.963], [10.084, 9.983, 21.104], [4.86, 5.177, 25.253], [1.359, -0.072, 25.239], [8.364, 6.616, 26.773], [8.245, 4.825, 22.93], [10.11, 1.048, 24.953], [4.853, 2.306, 22.835], [5.913, 4.478, 20.74], [10.421, 5.046, 21.644], [4.862, 4.897, 23.093], [4.858, 9.056, 26.711], [4.861, 6.616, 26.776], [1.77, 5.118, 23.156], [6.608, 9.019, 24.758], [4.859, 3.802, 26.722], [10.111, 6.294, 24.951], [4.859, 1.36, 26.768], [10.111, 9.022, 24.756], [6.612, 7.766, 26.344], [4.83, 6.261, 21.068], [4.852, 10.101, 23.134], [3.111, 9.017, 24.757], [9.845, 9.414, 19.08], [9.853, 3.386, 22.688], [3.018, -0.1, 21.324], [6.438, 9.745, 21.136], [1.36, 5.176, 25.252], [10.111, 7.764, 26.338], [1.361, 3.802, 26.724], [1.36, 1.36, 26.77], [7.216, 4.785, 17.456], [3.111, 7.765, 26.344], [3.11, 1.043, 24.952], [9.857, 1.983, 21.211], [7.612, 0.795, 17.267], [10.111, 2.51, 26.351], [6.61, 2.509, 26.35], [5.689, 2.413, 17.997], [1.173, 0.958, 21.216], [8.359, 3.802, 26.726], [2.992, 4.965, 21.096], [3.109, 3.767, 24.768], [10.557, 7.432, 21.072], [3.786, 2.372, 20.57], [4.859, -0.073, 25.238], [1.356, 6.615, 26.774], [6.61, 1.044, 24.955], [8.246, 0.77, 21.375], [4.915, 0.766, 21.439], [8.36, 1.36, 26.772], [3.107, 8.852, 22.654], [1.248, 10.196, 23.071], [5.128, 7.34, 19.458], [7.17, 7.585, 17.218], [1.359, 9.055, 26.71], [3.221, 3.571, 22.618], [8.36, -0.07, 25.238], [6.76, 6.906, 21.42], [6.655, 2.011, 20.862], [6.664, 8.489, 22.733], [3.11, 2.509, 26.348], [9.576, 6.314, 16.165], [0.914, 4.36, 14.613], [0.778, 3.512, 17.512], [8.566, 7.59, 22.868], [3.465, 3.989, 18.506], [8.909, 3.533, 14.547], [0.794, -0.021, 14.201], [1.839, 8.405, 16.616], [2.854, 7.427, 21.095], [1.454, 2.498, 22.616], [9.313, 5.637, 13.098], [8.416, 2.372, 18.211], [4.117, 1.97, 18.752], [1.494, 6.209, 21.627], [1.391, 2.91, 20.043], [4.771, 7.633, 22.679], [0.8, 0.47, 19.191], [1.719, 4.176, 18.892], [8.711, 6.321, 21.088], [7.172, 5.899, 14.849], [8.163, 0.015, 19.422], [9.504, -0.037, 17.244], [1.408, 7.556, 23.063], [7.676, 4.41, 13.295], [6.308, 9.937, 17.712], [0.237, 1.79, 15.305], [0.797, 8.342, 18.094], [2.407, 0.298, 13.166], [7.2, 3.6, 19.131], [0.675, 1.336, 17.338], [7.812, 6.142, 16.458], [4.626, 0.365, 19.35], [3.472, 8.664, 17.012], [0.547, 6.331, 14.601], [1.906, 6.634, 16.108], [8.498, 7.878, 19.569], [8.126, 2.304, 22.906], [0.28, 2.415, 12.899], [1.501, 10.339, 16.24], [6.573, 8.65, 19.116], [6.51, 3.12, 13.924], [4.743, 1.348, 13.608]]}, "run_times": ["melt and quench of 2 cells with the learned potential PET-MAD, 64 runs (186 atoms): 4,592 to 6,851 s each on 4 vCPUs (AMD EPYC).", "r²SCAN relaxation, 128 runs (186 atoms): 148 to 1,033 s each on 16 vCPUs (AMD EPYC, Intel Xeon).", "HSE06 single point, 4 runs (186 atoms): 611 to 1,264 s each on 16 vCPUs (AMD EPYC, Intel Xeon)."]}